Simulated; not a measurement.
{"formula": "Ca4NTe2", "space_group": "I4/mmm", "property": "plasma frequency and Fermi velocity", "method": {"name": "r²SCAN+rVV10", "program": "The DFT code and BoltzTraP2 26.3.1", "known_error": "In our tests on 28 metals, its plasma frequencies missed the measured ones by 13% in the median and were mostly too high, most of all in the magnets Fe and FeSn, at 1.7 and 2.6 times the measured."}, "notes": ["BoltzTraP2 interpolated the bands from 108 irreducible k-points. The sums over the Fermi surface are at 300 K, without spin–orbit coupling. The plasma frequency is Drude's, unscreened. All electrons are taken to have one mean free path λ, which isn't calculated. Correlations that make electrons heavier are left out."], "structure": {"cell": {"a": 4.776, "c": 15.707}, "sites": [["Ca", "4c", 0, 0.5, 0], ["Ca", "4e", 0, 0, 0.1545], ["N", "2a", 0, 0, 0], ["Te", "4e", 0, 0, 0.3568]], "relaxed_in": "r²SCAN+rVV10", "starting_structure": "a calculated one from the Alexandria database"}, "values": {"plasma_frequency_eV": 2.61, "rms_fermi_velocity_1e5_m_per_s": 3.85, "resistivity_times_mean_free_path_1e-16_ohm_m2": 30.6, "lowest_plasma_frequency_eV": 1.37, "highest_plasma_frequency_eV": 3.05, "resistivity_times_mean_free_path_along_best_axis_1e-16_ohm_m2": 23.0, "resistivity_times_mean_free_path_along_worst_axis_1e-16_ohm_m2": 90.9}, "ground_state": {"method": "r²SCAN+rVV10", "program": "dft", "energy_above_hull_meV_per_atom": 74, "magnetic_order": "none"}, "notes_on_the_results": {"notes": ["The plasma frequency is 3.05 eV in the ab plane and 1.37 along c, with a root mean square of 2.61. On their own k-mesh, these sums have 0.45 states per eV and atom at the Fermi level.", "The resistivity times λ is 23.0 × 10⁻¹⁶ Ω m² in the ab plane and 90.9 along c, with a harmonic mean of 30.6."]}, "run_times": {"this_property": ["r²SCAN+rVV10 single point with band energies (7 atoms, 243 k-points, bands at 48 k-points): 13 s on 4 vCPUs (AMD EPYC).", "r²SCAN+rVV10 single point with band energies, 2 runs (7 atoms, 243 k-points): 7 s (bands at 108 k-points) and 10 s (bands at 320 k-points) on 16 vCPUs (AMD EPYC).", "BoltzTraP2, band interpolation and Boltzmann transport, 2 runs (7 atoms, 7 bands): 2 s (48 irreducible k-points) and 2 s (108 irreducible k-points) on 4 vCPUs (AMD EPYC).", "Together these used 5.7 vCPU-minutes."]}}